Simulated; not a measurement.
{"formula": "Sc3GaTe6", "space_group": "Cmc2_1", "property": "point defect", "of": {"defect": "Zr on Sc's site", "site": ["Sc", "4a", 0, 0.0924, 0]}, "method": {"name": "r²SCAN+rVV10 supercell at one k-point, searched from several starting structures in PBEsol, corrected for its size, and set against HSE06's band edges", "program": "VASP 6.6.1, with our DFT code for the band edges and the permittivity, and pydefect 0.10.1 for the correction", "known_error": "Twenty donors' levels were 0.15 eV from measured ones on average, but the seven deeper than 0.1 eV were 0.4 off and the worst 1.4; formation energies were 0.5 eV off for Schottky and Frenkel pairs, nearly all in halides, and a like calculation of neutral oxygen vacancies was 0.8 eV off."}, "notes": ["Where Zr has a partly filled d or f shell, its levels are less sure, since r²SCAN misplaces such a shell.", "A DX centre isn't ruled out, since the search has missed that deep state of charge −1 in other such donors. Only the nearest neighbours are listed, so longer bonds may be left out.", "The remaining notes are on the crystal's structure and ground state.", "Without spin–orbit coupling, a narrow gap in r²SCAN+rVV10 of a compound of Sb, Te, Hg or Tl can be too wide as well as too narrow."], "caution": "Some of these results are doubtful; see the notes after them.", "values": {"host_band_gap_eV": 1.05, "stable_charges": [1, 0], "further_charges_may_be_stable": true, "transition_levels": [{"charges": "+1/0", "above_valence_band_eV": 1.03, "below_conduction_band_eV": 0.03, "kind": "shallow donor"}], "formation_energy_with_fermi_level_at_valence_band_top_eV": {"+1": -0.38, "0": 0.64}, "formation_energy_with_fermi_level_in_mid_gap_eV": 0.14, "growth_for_these_energies": {"favours_the_defect": "most", "chemical_potentials_from_elements_at_0_K_eV": {"Zr": -2.53, "Sc": -3.13}, "in_equilibrium_with": ["the phases into which the crystal would decompose, in its place", "solid Sc₂Te₃ from the Materials Project", "solid GaTe from the Materials Project", "solid ZrTe₂ from the Materials Project"]}}, "structure": {"cell": {"a": 11.577, "b": 14.314, "c": 6.951}, "sites": [["Sc", "4a", 0, 0.0924, 0], ["Sc", "8b", 0.1815, 0.4036, 0.11], ["Ga", "4a", 0, 0.2938, 0.6392], ["Te", "4a", 0, 0.2793, 0.267], ["Te", "4a", 0, 0.462, 0.7975], ["Te", "8b", 0.1648, 0.039, 0.3017], ["Te", "8b", 0.1721, 0.225, 0.8374]], "relaxed_in": "r²SCAN+rVV10", "starting_structure": "a calculated one from the Alexandria database"}, "ground_state": {"method": "r²SCAN+rVV10", "program": "our DFT code", "energy_above_hull_meV_per_atom": 108, "magnetic_order": "none"}, "notes_on_the_results": {"notes": ["Charges from +1 to −1 were calculated, in a supercell of 60 atoms whose images lie 11.5 Å apart. There, at one mean-value k-point, away from Γ, VASP relaxed nine defect structures with PBEsol, and then, with r²SCAN+rVV10, the best at each charge that the defect held. A relaxation stops, often at its first step in the second functional, once it is predicted to gain under 4 meV more in the first or 8 meV in the second, and that gain is counted. One that runs out of steps may have up to 50 meV left. The size correction (after Kumagai and Oba) uses a static permittivity of 18 to 20 by axis. Of two sites it is on the one that is lowest at a charge of +1, by 0.21 eV in PBEsol. Its other charges were started only there, and on another site its levels may differ.", "Aligned by the mean electrostatic potential, HSE06's valence-band top lies 0.17 eV below r²SCAN+rVV10's, and its conduction-band bottom 0.23 eV above r²SCAN+rVV10's, whose gap is 0.65 eV with the supercell's settings. These values leave out spin–orbit coupling, which narrows the ground state's gap by 0.07 eV. Unless it is said below, a deep level stays put while those edges move, so its depth changes by that edge's shift.", "The level (+1/0) is shallow: no deeper state of its electron was found by a search that began in PBEsol, and a hydrogen-like model with a calculated band mass of 0.68 free-electron masses binds it by roughly 0.027 eV.", "At a charge of +1, it has 7 Te at 2.89 to 3.22 Å, where Sc had 7 Te at 2.94 to 3.26 Å.", "These energies put the crystal 108 meV per atom above its competing phases of other formulas, so it is taken as level with them, which narrows the chemical potentials' range or fixes them.", "With the Fermi level less than 0.38 eV above the valence-band top its energy is below zero, so it would form until it had pushed the Fermi level back. No growth is in equilibrium with so unstable a crystal. Its own atoms' chemical potentials are on average 0.11 eV higher than those that are used, and one element's may be several times that, which would shift the formation energies, but not the levels."]}, "run_times": {"this_property": ["Our DFT code, r²SCAN single point, 2 runs (20 atoms): 39 s (16 k-points) and 1.7 min (64 k-points) on 4 vCPUs (Intel Xeon).", "Our DFT code, r²SCAN single point with band energies, 2 runs (20 atoms, 48 k-points): 62 s (bands at 20 k-points) and 2.0 min (bands at 67 k-points) on 16 vCPUs (AMD EPYC).", "Our DFT code, r²SCAN single point with band energies, 2 runs (20 atoms): 1.7 min (54 k-points, bands at 4 k-points) and 2.2 min (48 k-points, bands at 7 k-points) on 4 vCPUs (Intel Xeon).", "Our DFT code, HSE06 single point with band energies (20 atoms, 36 k-points, bands at 3 k-points): 5.1 min on 32 vCPUs (Intel Xeon).", "Our DFT code, r²SCAN DFPT Γ-point phonons, permittivity and Born charges with their ground state (20 atoms, 64 k-points, 240-point k-mesh for the field's response in a reduced basis): 1.9 h on 16 vCPUs (AMD EPYC).", "pydefect, finite-size charge corrections, 8 runs: 2 to 3 s each on 4 vCPUs (AMD EPYC), summing to 22 s.", "Its runs, timed or not, include those on the perfect crystal, and any on an element, but not those behind its hull of competing phases."]}}